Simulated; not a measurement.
{"formula": "AcSI", "space_group": "R-3m", "property": "one free layer's structure and bands, and the energy to peel it off the crystal", "method": {"name": "r²SCAN+rVV10, with HSE06 for the gap that is marked so", "program": "dft", "known_error": "In our tests its exfoliation energies lay within the wide scatter of measurements for three crystals and 35% under the one measurement for a fourth, the gaps of 11 monolayers were on average a fifth narrower than tunnelling spectra give on a substrate (which itself narrows them), and the ionisation energies of three dichalcogenides were within 0.15 eV of the usual values on a substrate, so that with the narrow gaps their affinities came out 0.4 to 0.6 eV too large, while wide-gap BN's ionisation energy was 1.5 eV too small. Those tests were all without HSE06."}, "notes": ["The layer's other figures leave out spin–orbit coupling.", "The shortest contact between the crystal's layers is I–I.", "The layer was relaxed with about 14 Å of vacuum between its images, keeping its symmetry, and wasn't tested for distortions or unstable vibrations. Its cell is converged to about 0.3% by its stress, with any steps made between relaxations in fixed cells.", "The space group and the ground state are the bulk crystal's, as are the sizes of the errors in the later notes, though their warnings about the method hold for the layer too.", "The remaining notes are on the crystal's structure and ground state.", "The gap in r²SCAN+rVV10 is typically 20 to 30% too narrow, by our tests."], "caution": "Some of these results are doubtful; see the notes after them.", "structure": {"free_layer": {"layer_group_in_its_standard_setting": "p-3m1", "cell": {"a": 4.888, "b": 4.888, "gamma": 120.0}, "columns": ["element", "x", "y", "height_Å"], "atoms": [["Ac", 0.6667, 0.3333, -1.887], ["Ac", 0.3333, 0.6667, 1.887], ["S", 0.3333, 0.6667, -1.089], ["S", 0.6667, 0.3333, 1.089], ["I", 0.0, 0.0, -3.916], ["I", 0.0, 0.0, 3.916]], "relaxed_in": "r²SCAN+rVV10"}, "bulk_crystal": {"cell": {"a": 4.888, "c": 33.155}, "sites": [["Ac", "6c", 0, 0, 0.1098], ["S", "6c", 0, 0, 0.1995], ["I", "6c", 0, 0, 0.3821]], "relaxed_in": "r²SCAN+rVV10", "starting_structure": "a guess, made by putting other elements into another crystal's structure, and relaxing or resizing it with learned potentials"}}, "values": {"exfoliation_energy_meV_per_Å2": 10.4, "exfoliation_energy_meV_per_atom": 36, "layer_band_gap_eV": 3.51, "layer_gap_is_direct": null, "layer_least_direct_gap_eV": 3.6, "layer_least_direct_gap_at": "K", "layer_band_gap_hse06_eV": 4.13, "layer_band_gap_with_spin_orbit_eV": 3.44, "layer_ionisation_energy_eV": 6.74, "layer_electron_affinity_eV": 3.22, "layer_magnetic_order": "none", "layer_thickness_between_outermost_nuclei_Å": 7.83, "layer_strain_when_freed_percent": 0.0, "layer_spacing_in_the_crystal_Å": 11.05, "shortest_contact_between_layers_Å": 4.29}, "ground_state": {"method": "r²SCAN+rVV10", "program": "dft", "energy_above_hull_meV_per_atom": 20, "magnetic_order": "none"}, "notes_on_the_results": {"notes": ["The layer's gap comes out indirect, with its valence top at a point 0.2 of the way from Γ to K and its conduction bottom at K, but by under 0.1 eV, too little for the method to settle.", "In HSE06, by the DFT code, at the same positions and without spin–orbit coupling, the layer's gap is 4.13 eV, indirect by 0.11 eV. The crystal's gap in HSE06 is 3.96 eV.", "In the DFT code's r²SCAN+rVV10, the layer's gap is 3.44 eV with spin–orbit coupling and 3.51 eV without.", "The remaining notes are on the crystal's structure and ground state.", "The crystal lies 20 meV per atom above another structure of this formula, one built by analogy with a form of LaSI, in space group Pbca."]}, "run_times": {"this_property": ["r²SCAN+rVV10 single point, 8 runs (6 atoms): from 16 s (25 k-points, cell with vacuum) to 48 s (75 k-points) on 4 vCPUs, summing to 4.0 min.", "r²SCAN+rVV10 relaxation in a fixed cell, 2 runs (6 atoms, 25 k-points, cell with vacuum): 49 s (3 steps) and 77 s (5 steps) on 4 vCPUs (AMD EPYC).", "r²SCAN+rVV10 single point with band energies, 4 runs (6 atoms, 25 k-points, cell with vacuum): from 25 s to 30 s (both of those: bands at 35 k-points) on 4 vCPUs, summing to 1.9 min.", "HSE06 single point with band energies, 2 runs (6 atoms): 18 s (32 k-points, bands at 2 k-points) and 29 s (16 k-points, bands at 3 k-points, cell with vacuum) on 16 vCPUs.", "r²SCAN+rVV10+SOC single point with band energies (6 atoms, 16 k-points, bands at 11 k-points, cell with vacuum): 30 s on 16 vCPUs (AMD EPYC).", "Together these used 52 vCPU-minutes."]}}